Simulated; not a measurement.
{"formula": "Na2EuIO6", "space_group": "P2_1/c", "property": "Mössbauer parameters", "of": {"nucleus": "151Eu"}, "method": {"name": "r²SCAN", "program": "dft", "known_error": "In our tests its isomer shifts missed 26 measured ones by 1.3 mm/s on average, of a range of 14."}, "notes": ["The parameters are for atoms at rest. Velocities are for the γ ray of 21.54 keV. The coupling is eQVzz, for the ground level's tabulated quadrupole moment Q of +903 mb (Stone, IAEA, INDC(NDS)-0833, 2021).", "The isomer shift is against EuF₃, from the density at the nucleus by a straight line that is fitted to the measured shifts of 26 sites. It spreads the shifts of Eu(II) about half as widely again as they are measured. For Eu(III) it has held only in oxides and a fluoride. Beside Cl and Br, r²SCAN left that ion partly divalent, and its shift 4 mm/s too low. We haven't compared this nucleus's calculated couplings with measured ones.", "Spin–orbit coupling is left out, which can move the gradients at and beside Eu and I. In our tests it moved some heavy elements' by next to nothing, and Bi's in Bi₂Se₃ by over half.", "The gradients are those of the magnetic state, whose order, uneven filling of the orbitals or slight distortion can give a site a gradient or an asymmetry that the structure's symmetry forbids.", "The line was fitted to shifts from −13.6 to +0.8 mm/s, so one outside that range may be further off.", "The remaining notes are on the crystal's structure and ground state.", "r²SCAN puts Eu's filled 4f levels too high, which narrows the gap of a compound of divalent Eu or closes it, and its volume can be 5% too small. It also binds trivalent Eu too weakly, by about 0.6 eV for each Eu atom beyond its usual error, in our test against measurement.", "Beside the open 4f shell of trivalent Ce, Eu or Yb, the gap in r²SCAN usually opens at the 4f levels, and was 4 to 8 times too narrow in our tests on five oxides.", "r²SCAN can choose the wrong magnetic order, or give one to a crystal that really has none."], "caution": "The crystal's structure or ground state is in some doubt; see the notes after the results.", "structure": {"cell": {"a": 5.62, "b": 5.733, "c": 9.795, "beta": 124.88}, "sites": [["Na", "4e", 0.2572, 0.0402, 0.7471], ["Eu", "2a", 0, 0, 0], ["I", "2d", 0.5, 0, 0.5], ["O", "4e", 0.181, 0.0395, 0.278], ["O", "4e", 0.273, 0.6822, 0.0438], ["O", "4e", 0.3865, 0.2312, 0.0592]], "relaxed_in": "r²SCAN", "starting_structure": "a guess, made by putting other elements into another crystal's structure, and relaxing or resizing it with learned potentials"}, "values": {"sites": {"Eu": {"isomer_shift_mm_per_s": 1.7, "quadrupole_coupling_mm_per_s": null}}}, "ground_state": {"method": "r²SCAN", "program": "dft", "energy_above_hull_meV_per_atom": 0, "magnetic_order": "ferromagnetic"}, "notes_on_the_results": {"notes": ["At Eu the calculation gives a quadrupole coupling eQVzz of +6.57 mm/s, from Vzz = +5.23 at 76° to its shortest bond (to O) and η = 0.95, with Vzz in 10²¹ V/m².", "No quadrupole coupling is given as a value, since the f shell isn't half full, and this calculation can't be relied on for which of its orbitals are filled.", "No hyperfine field is given, since in our tests at Eu and Gd its contact part was 3 to 8 times the whole measured field.", "The remaining notes are on the crystal's structure and ground state.", "Its Eu has a moment of about 6 μB, which marks it as trivalent, or nearly so. The real trivalent ion has no moment in its ground state, since its orbital moment, which is left out here, cancels its spin. r²SCAN also puts its one empty majority-spin 4f level at or just above the Fermi level, which closes any real gap or makes it far too narrow."]}, "run_times": {"this_property": ["r²SCAN single point with electric field gradients (20 atoms, 160 k-points, spin-polarised): 2.7 min on 16 vCPUs (Intel Xeon)."]}}